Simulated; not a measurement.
{"formula": "La2GeI2", "space_group": "R-3m", "property": "point defect", "of": {"defect": "B on Ge's site"}, "method": {"name": "r²SCAN+rVV10 supercell at one k-point, searched from several starting structures in PBEsol, corrected for its size, and set against HSE06's band edges", "program": "VASP 6.6.1, with our DFT code for the band edges and the permittivity, and pydefect 0.10.1 for the correction", "known_error": "Twenty-four acceptors' levels were 0.26 eV from measured ones on average, and mostly too deep; formation energies were 0.5 eV off for Schottky and Frenkel pairs, nearly all in halides, and a like calculation of neutral oxygen vacancies was 0.8 eV off."}, "notes": ["Charges from +1 to −1 were calculated, in a supercell of 50 atoms whose images lie 11.8 Å apart. There, at one mean-value k-point, away from Γ, VASP relaxed eight defect structures with PBEsol, and then, with r²SCAN+rVV10, the best at each charge that the defect held. A relaxation stops, often at its first step in the second functional, once it is predicted to gain under 4 meV more in the first or 8 meV in the second, and that gain is counted. One that runs out of steps may have up to 50 meV left. The size correction (after Kumagai and Oba) uses a static permittivity of 7 to 35 by axis.", "I₂ is taken as no richer than at 1000 K and 1 bar, and all else is at 0 K."], "caution": "Some of these results are doubtful; see the notes after them.", "values": {"host_band_gap_eV": 0.7, "stable_charges": [0, -1], "transition_levels": [{"charges": "0/-1", "above_valence_band_eV": 0.65, "below_conduction_band_eV": 0.05}], "formation_energy_with_fermi_level_at_valence_band_top_eV": {"0": 2.34, "-1": 2.99}, "formation_energy_with_fermi_level_in_mid_gap_eV": 2.34, "growth_for_these_energies": {"favours_the_defect": "most", "chemical_potentials_from_elements_at_0_K_eV": {"B": -0.59, "Ge": -1.2}, "in_equilibrium_with": ["solid La₆Ge₃I₅", "solid La₃GeI₃", "solid La₄B₄I₅ (structure by analogy)"]}, "unpaired_electrons": {"0": 1, "-1": 0}}, "structure": {"cell": {"a": 4.47, "c": 32.493}, "sites": [["La", "6c", 0, 0, 0.3851], ["Ge", "3a", 0, 0, 0], ["I", "6c", 0, 0, 0.2183]], "relaxed_in": "r²SCAN+rVV10", "starting_structure": "a measured one from the Crystallography Open Database"}, "ground_state": {"method": "r²SCAN+rVV10", "program": "our DFT code", "energy_above_hull_meV_per_atom": 0, "magnetic_order": "none"}, "notes_on_the_results": {"notes": ["Aligned by the mean electrostatic potential, HSE06's valence-band top lies 0.10 eV below r²SCAN+rVV10's, and its conduction-band bottom 0.02 eV above r²SCAN+rVV10's, whose gap is 0.58 eV with the supercell's settings. These values leave out spin–orbit coupling, which narrows the ground state's gap by 0.08 eV. Unless it is said below, a deep level stays put while those edges move, so its depth changes by that edge's shift.", "At a charge of −1, it has 6 La at 2.88 to 2.92 Å, where Ge had 6 La at 3.08 Å. At a charge of 0, with one unpaired electron and 89% of the atoms' spin on one B and two La, it has 6 La at 2.80 to 3.02 Å, where Ge had 6 La at 3.08 Å.", "Much of the conduction-band bottom lies on La, whose 4f levels r²SCAN+rVV10 misplaces, so the defect's levels are less sure than usual. Not every starting structure settled in the search for a distortion that traps a hole at a charge of −1, so a lower state at a charge of 0 may have been missed.", "The level (0/−1) lies so near the conduction-band bottom that the charge −1 may not be stable. Only the nearest neighbours are listed, so longer bonds may be left out.", "The remaining notes are on the crystal's structure and ground state.", "At its size, the gap in r²SCAN+rVV10 is typically 20 to 40% too narrow, by our tests, and can be under half the real one."]}, "run_times": {"this_property": ["Our DFT code, r²SCAN single point, 2 runs (5 atoms): 6 s (50 k-points) and 8 s (338 k-points) on 4 vCPUs (AMD EPYC).", "Our DFT code, r²SCAN single point with band energies, 2 runs (5 atoms, 121 k-points): 9 s (bands at 95 k-points) and 9 s (bands at 34 k-points) on 4 vCPUs (AMD EPYC).", "Our DFT code, HSE06 single point with band energies (5 atoms, 100 k-points, bands at 3 k-points): 80 s on 16 vCPUs (Intel Xeon).", "Our DFT code, r²SCAN single point with band energies (5 atoms, 98 k-points, bands at 4 k-points): 9 s on 4 vCPUs (Intel Xeon).", "Our DFT code, r²SCAN DFPT Γ-point phonons, permittivity and Born charges with their ground state (5 atoms, 338 k-points, further k-points of its own for the field's response): 88 s on 16 vCPUs (Intel Xeon).", "pydefect, finite-size charge corrections, 10 runs: 2 to 3 s each on 4 vCPUs, summing to 21 s.", "Its runs, timed or not, include those on the perfect crystal, and any on an element, but not those behind its hull of competing phases."]}}